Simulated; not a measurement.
{"formula": "Ti2Bi", "space_group": "I4/mmm", "property": "magnetic ground state among collinear orders", "method": {"name": "r²SCAN", "program": "dft", "known_error": "On metals with no moment on V to Ni or in an f shell in our tests, it told rightly whether a magnet has a net moment or is an antiferromagnet in 4 of 7, gave moments to 7 of 18 that have no magnetic order, and made weak magnets' moments several times too large."}, "notes": ["The moments are spins alone, and a site's is that within a sphere whose radius is about 0.4 of its atom's shortest bond.", "A label such as Ti2 counts that element's sites, in the structure's order.", "The values with spin–orbit coupling rest on a further run, with no atom moved and the spins started along c. All the others leave it out.", "r²SCAN can give a metal moments that are too large, or that the real one lacks, and can choose the wrong order."], "caution": "Some of these results are doubtful; see the notes after them.", "structure": {"cell": {"a": 4.326, "c": 13.818}, "sites": [["Ti", "4c", 0, 0.5, 0], ["Ti", "4e", 0, 0, 0.1314], ["Bi", "4e", 0, 0, 0.3507]], "relaxed_in": "r²SCAN", "starting_structure": "a calculated one from the Materials Project"}, "values": {"magnetic_order": "antiferromagnetic", "kind_of_order_is_decided_in_this_method": true, "net_moment_μB_per_formula_unit": 0.0, "site_moments_μB": {"Ti2": [1.38, -1.38]}, "with_spin_orbit": {"sizes_of_spin_moments_μB": {"Ti": {"from": 0.01, "to": 1.4}}}, "without_it_on_the_same_k_points": {"sizes_of_spin_moments_μB": {"Ti": {"from": 0.0, "to": 1.38}}}, "list_of_orders": [{"order": "the ground state's order (spins opposed in all of the Ti2–Ti2 pairs at 3.62 Å, all at 4.35 Å and half at 4.46 Å)", "energy_meV_per_magnetic_atom": -95}, {"order": "spins opposed in none of the Ti2–Ti2 pairs at 3.62 Å, all at 4.35 Å and half at 4.46 Å", "energy_meV_per_magnetic_atom": -20}, {"order": "spins opposed in none of the Ti2–Ti2 pairs at 3.62 Å, none at 4.35 Å and all at 4.46 Å (0.6 to 1.3 μB on Ti)", "energy_meV_per_magnetic_atom": -16.1}, {"order": "parallel spins (0.6 to 1.3 μB on Ti)", "energy_meV_per_magnetic_atom": 0}]}, "ground_state": {"method": "r²SCAN", "program": "dft", "energy_above_hull_meV_per_atom": 0}, "notes_on_the_results": {"notes": ["By their coarse meshes of k-points, the list's energies can be several meV off.", "Learned potentials relaxed some other structures of this formula and put them higher, and DFT didn't calculate them, so one may still be lower.", "Spins are opposed in all of the Ti2–Ti2 pairs at 3.63 Å and in all at 4.33 Å.", "This is the lowest state found from 13 collinear starts. The list's distances and energies, per magnetic atom, are from rougher runs with fewer k-points, on the structure relaxed from parallel spins. With the two compared states relaxed and with the full k-points, this state lies 96 meV per magnetic atom below parallel spins. The list leaves out further states, from +7.9 up. The atoms that count as magnetic here are half of the Ti."]}}